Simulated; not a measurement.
{"formula": "AgI", "space_group": "P6_3mc", "property": "the gap in a hybrid that is tuned to an exact condition in this crystal", "method": {"name": "an optimally tuned hybrid, starting from the crystal as relaxed in r²SCAN+rVV10", "program": "Our DFT code; Quantum ESPRESSO 7.5 and the patched development version 8.0dev_s227 for the tuning; Wannier90 4.0.3", "run_in": "an optimally tuned hybrid with spin–orbit coupling", "in_general": "It is a PBE-based variant of Wing et al.'s hybrid (arXiv:2012.03278). Exact exchange has a share 1/ε∞ at long range. At short range it is tuned until removing an electron from a valence Wannier function costs its level's depth. Elements beyond Ni bring spin–orbit coupling. On 16 simple solids' measured cells, ours missed measured gaps by 0.13 eV on average, 0.4 at worst, allowing for omitted zero-point motion. Quantum ESPRESSO gives the energies, Wannier90 the function, pydefect the images' term and our DFT code the bands. Our own scripts find the share and the function's level and spread, and take spin–orbit coupling and off-mesh edges from a simpler hybrid.", "caveats": ["With r²SCAN's permittivity in place of a hybrid's, this version's gaps lay 0.1 eV under the published method's on average in 16 solids, and 0.3 eV under at most."]}, "notes": ["The crystal as relaxed in r²SCAN+rVV10 was calculated, with no atom moved, in a hybrid based on PBE whose share of exact exchange changes smoothly with the distance between electrons, from one value to another, and is half-way at 1.3 Å. That distance, set by a range parameter of 0.2 per bohr, is held fixed. Quantum ESPRESSO and Wannier90 tuned the share, and our DFT code gave the bands."], "caution": "Some of these results are doubtful; see the notes after them.", "structure": {"cell": {"a": 4.605, "c": 7.538}, "sites": [["Ag", "2b", "1/3", "2/3", 0], ["I", "2b", "1/3", "2/3", 0.3742]], "relaxed_in": "r²SCAN+rVV10", "starting_structure": "a measured one from the Crystallography Open Database"}, "values": {"band_gap_by_the_optimally_tuned_hybrid_in_eV": 3.09, "excess_of_the_least_direct_gap_over_the_band_gap_by_the_optimally_tuned_hybrid_in_eV": 0, "tuned_share_of_exact_exchange_at_short_range_in_%": 35.1, "spread_of_the_Wannier_function_that_it's_tuned_on_in_Å²": 5.35}, "notes_on_the_results": {"notes": ["At long range the share is 21.4%, the inverse of the electronic permittivity, which by perturbation theory in r²SCAN is 4.67, the mean of the principal values 4.64, 4.64 and 4.72.", "The share at short range was tuned on a Wannier function of the topmost isolated valence bands (5 per formula unit), the one whose mean level was highest in a first trial. Its centre is 0.55 Å from Ag, and its spread is 5.35 Å². The functions were made from r²SCAN's bands, with a GGA's pseudopotentials, remade without their model core charges. The share is tuned on the valence bands above a separation of 0.5 eV, and with another choice of bands the share, and so the gap, may be appreciably different.", "In exact theory, taking an electron out of the highest filled level costs just that level's depth. A solid's bands are too spread out to show whether a hybrid obeys this, so it is asked of the function. In a cell of 32 atoms, with 0.43 eV added for the hole's periodic images, taking the electron out cost 0.12 eV more than the depth at a share of 29%, and 0.12 eV less than the depth at a share of 41%. A straight line through those gives the tuned share, 35.1%. An error of a tenth in the images' term would move that by 2.1 points.", "Band gap in the tuned hybrid, with spin–orbit coupling: 3.09 eV, direct, at Γ. Without the coupling the band gap is 3.39 eV."], "on_the_method": {"caveats": ["The functions were made from r²SCAN's bands, with a GGA's pseudopotentials, remade without their model core charges. The share is tuned on the valence bands above a separation of 0.5 eV, and with another choice of bands the share, and so the gap, may be appreciably different."]}}, "run_times": {"this_calculation": ["Our DFT code, r²SCAN DFPT permittivity and Born charges with their ground state (4 atoms, 144 k-points, 600-point k-mesh for the field's response in a reduced basis): 1.7 min on 4 vCPUs (AMD EPYC).", "pydefect, image-charge correction: 2 s on 4 vCPUs (AMD EPYC).", "Our DFT code, PBE-based global hybrid single point with band energies (4 atoms, 75 k-points, bands at 1 k-point): 17 s on 16 vCPUs (Intel Xeon).", "Our DFT code, range-separated hybrid single point (4 atoms, 75 k-points): 9 s on 16 vCPUs (Intel Xeon).", "Our DFT code, r²SCAN+SOC single point with band energies (4 atoms, 75 k-points, with a search for the band edges over many further k-points): 17 s on 16 vCPUs (Intel Xeon).", "Our DFT code, PBE-based global hybrid+SOC single point (4 atoms, 75 k-points): 83 s on 16 vCPUs (Intel Xeon)."]}}